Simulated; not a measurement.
{"step": "HfNCl* → HfCl* + N*", "face": "HfN(100)", "about": "Part of a network of reactions for the thermal atomic layer deposition of HfN on itself. The slab was cut from the crystal at rev-vdW-DF2's lattice (a = 4.529 Å), and is 6.9 Å thick, with its lowest 50% of atoms held and Hf and N outermost. In rev-vdW-DF2 it had the lowest surface energy of 6 endings with the film's own formula, of 6 low-index faces that aren't polar, each in its smallest cell. In rev-vdW-DF2's tests of this slab with Cl, CO and an adatom, a finer k-mesh than the energies' moved an energy of adsorption by up to 0.02 eV (1.1%), a wider cell (where the site was the same) by 0.01 eV (0.6%), and more held layers by 0.07 eV (3.0%), where the percentages are of those energies' mean size. Its low work function can bring the program's warning of density in the vacuum, but 7.5 Å more vacuum moved the energies of NH₃, NH₂ and Br by at most 0.001 eV (0.1% of their binding). Vibrations are taken on a rigid slab, so by the reduced mass the stretch of a bond to one of its N, other than H's, can be a quarter or more too low.", "method": "Plane-wave PAW DFT in our DFT code. rev-vdW-DF2 made the structures and vibrations, from starts that learned potentials proposed, and r²SCAN+rVV10, optB88-vdW and RPBE are single points on those structures. optB88-vdW is close kin to rev-vdW-DF2, so their agreement shows little, and RPBE has no dispersion, so it binds large fragments too weakly. A star marks what is adsorbed. Each fragment is alone in its cell on a clean face, where a film that grows is crowded and rough. Energies are electronic, with no zero-point energy unless they say so. The slab is Hf40N40, with its lowest 40 atoms held, in a cell of 1.03 nm² by 25 Å, with a dipole correction. Its k-mesh is 2×2 shifted for structures and 3×3 for energies, which are extrapolated from a Gaussian smearing of 0.2 eV. Each energy had a search for lower electronic states. rev-vdW-DF2's also tested for a magnet, and the other methods have spin only where it found one. Wavenumbers are with the slab held still, so by the reduced mass the stretch of a bond to one of its atoms is too low, by up to about half where that atom is much the lighter. Reactants and products are each at their lowest found, and apart, from runs that aren't among those timed here. Atoms count as bonded within 1.22 times the sum of their covalent radii plus 0.1 Å, and hollows of different stacking aren't told apart.", "search": "The learned potential PET-MAD began 18 scans and 40 guesses with the bonds half made, and refined the lowest, which it also tried at 24 other places. Another learned potential climbed from 32 copies of the lowest tops. DFT tried 4 of the lowest paths, and a lower one may exist. Moves between sites and conformers are taken to be faster than the step. One calculator jumped between all these structures, which is the likely cause of any warning on its trajectory's energy.", "known_errors": ["Against 15 barriers of small molecules on Ru, Rh, Ir and NiAl, derived from measurements (three are those of functionals that match molecular beams, one of them RPBE), the mean absolute error was 0.41 eV (46% of the mean size) in rev-vdW-DF2, 0.50 (55%) in r²SCAN+rVV10, 0.35 (39%) in optB88-vdW and 0.16 (18%) in RPBE. On average rev-vdW-DF2 put the 7 from the gas 0.56 eV (77%) too low, the 5 splittings on the surface 0.29 eV (31%) too low and the 3 recombinations 0.28 eV (22%) too high. In rev-vdW-DF2, 29 differences between them of over 0.2 eV (0.87 on average) were 58% off, and 86% had the right sign. So rev-vdW-DF2 missed our pass mark (0.2 eV and 25%, with differences under 50% off and 85% right in sign). RPBE met it. Trends between faces are barely tested. No measured case had a halogen, a precursor or a large ligand, or was on Mo or a silicide.", "In all 26 whole reactions that were checked against tabulated enthalpies (of metal halides, carbonyls and RuO₄), all four methods put the way from the gaseous precursor to the film too far uphill, by a mean 1.6 to 1.9 eV a molecule (47% to 57% of the mean size). Their spread doesn't show this error, and how it's shared among the steps is unknown.", "A random 162 steps were searched again on PET-MAD alone, about three times as hard and from another seed. In rev-vdW-DF2 its top was over 0.1 eV lower (about 14% of a typical barrier) in 24, and that much higher in 11. Only 10 of the lower ones were converged saddles that lead to the products, and those were at most 0.5 eV lower.", "As a test of the program alone, VASP made r²SCAN+rVV10 single points on the same structures for 1099 steps of smaller fragments without spin. Its barriers differed from our DFT code's by a mean 0.004 eV (0.6% of their mean size), and by at most 0.03."], "outcome": "The top is a saddle that was converged on DFT's forces, with a negative curvature along its mode. DFT relaxations from its two sides gave the structures before and after it. Those could stop at 0.05 eV/Å, so either may be a shelf and no true minimum.", "top_above_the_reactants_eV": {"rev-vdW-DF2": 3.22, "r²SCAN+rVV10": 3.39, "optB88-vdW": 3.18, "RPBE": 3.05, "range": "0.34 eV, 11% of their mean size (0.21 eV without RPBE)"}, "reaction_energy_eV": {"rev-vdW-DF2": 2.89, "r²SCAN+rVV10": 2.8, "optB88-vdW": 2.82, "RPBE": 2.85, "range": "0.09 eV, 3% of their mean size (0.09 eV without RPBE)", "signs": "agree"}, "rates": {"about": "By transition-state theory, at kT/h over the highest in free energy of the top and the two sides, with no tunnelling, diffusion or count of equivalent paths. Where two fragments meet, a constant is per site, and is to be multiplied by both coverages. The adsorbate's atoms vibrate harmonically on a rigid slab, with imaginary modes and those under 50 cm⁻¹ raised to that, which understates the entropy of what is loosely bound.", "°C": [200, 300, 400], "forward": {"rev-vdW-DF2_zero_point_change_to_the_top_eV": -0.02, "rev-vdW-DF2_prefactor_over_the_top_at_300_°C_per_s": "5.0e+12", "log10_rate_constant_per_s": {"rev-vdW-DF2": [-21.5, -15.5, -11.3], "r²SCAN+rVV10": [-23.3, -17.0, -12.5], "optB88-vdW": [-20.9, -15.1, -10.9], "RPBE": [-19.6, -13.9, -10.0], "range": [3.7, 3.1, 2.5], "range_without_RPBE": [2.4, 1.9, 1.6]}}, "backward": {"rev-vdW-DF2_zero_point_change_to_the_top_eV": -0.01, "rev-vdW-DF2_prefactor_over_the_top_at_300_°C_per_s": "5.2e+12", "log10_rate_constant_per_s": {"rev-vdW-DF2": [9.3, 9.9, 10.3], "r²SCAN+rVV10": [6.4, 7.6, 8.3], "optB88-vdW": [9.1, 9.7, 10.2], "RPBE": [10.7, 11.1, 11.3], "range": [4.3, 3.5, 3.0], "range_without_RPBE": [2.9, 2.3, 2.0]}}}, "in_rev-vdW-DF2": {"apart": {"HfNCl*": "Hf to 4 Hf and 1 N; Cl to 1 Hf; N to 1 Hf", "HfCl*": "Hf to 4 Hf and 1 N; Cl to 1 Hf", "N*": "N to 2 Hf"}, "along_the_path": {"before": {"eV_against_the_top_on_the_structures_mesh": -3.19, "parting_Hf1–N3_Å": 1.92, "bonded": "Hf to 4 Hf and 1 N; Cl to 1 Hf; N to 1 Hf"}, "top": {"eV_against_the_top_on_the_structures_mesh": 0.0, "parting_Hf1–N3_Å": 3.74, "bonded": "Hf to 4 Hf and 1 N; N to 2 Hf"}, "after": {"eV_against_the_top_on_the_structures_mesh": -0.04, "parting_Hf1–N3_Å": 3.83, "bonded": "Hf to 4 Hf and 1 N; N to 2 Hf"}}, "at_the_top": {"bonds_to_the_slab_Å": {"Hf1–N(s)": [2.13], "Hf1–Hf(s)": [3.03, 3.11, 3.16, 3.17], "N3–Hf(s)": [1.99, 2.01]}, "own_bonds_Å": {"Hf1–Cl2": 2.37}, "bader_charge_e": -1.16, "bader_charges_e": {"Hf1": 0.87, "Cl2": -0.69, "N3": -1.34}, "work_function_eV": {"clean": 2.87, "with_it": 4.17}, "d_band_centre_of_the_bonded_atoms_when_clean_eV": 1.44, "largest_move_of_a_slab_atom_Å": 0.4, "wavenumbers_cm-1": "44i 30 59 85 135 283 326 465 605", "structure_Å": "Hf1 0.00 0.00 2.09; Cl2 -0.82 -1.46 3.75; N3 0.71 3.64 1.59; Hf(s) -0.87 -1.98 -0.04; Hf(s) 1.16 2.28 0.21; Hf(s) -1.94 1.13 -0.07; Hf(s) 2.20 -0.87 -0.01; N(s) 0.15 0.16 -0.04; Hf(s) 0.20 5.03 0.23"}}, "run_times": ["a search for a fragment's poses with the learned potential PET-MAD (83 atoms): 232 s on 16 vCPUs (Intel Xeon).", "a search for a step's saddles with the learned potential PET-MAD (83 atoms): 706 s on 16 vCPUs (AMD EPYC).", "rev-vdW-DF2 search for a saddle and its ends in our DFT code, with the learned potential PET-MAD choosing the steps, 2 runs (83 atoms): 724 to 7,152 s each on 16 vCPUs (Intel Xeon).", "rev-vdW-DF2 relaxation of a slab in our DFT code (80 atoms): 41 s on 16 vCPUs (AMD EPYC).", "rev-vdW-DF2 single point on a slab in our DFT code, with a search for lower electronic states, 3 runs (80 to 83 atoms): 50 to 2,836 s each on 16 vCPUs (AMD EPYC, Intel Xeon).", "r²SCAN+rVV10 single point on a slab in our DFT code, with a search for lower electronic states, 2 runs (80 to 83 atoms): 185 to 277 s each on 16 vCPUs (AMD EPYC, Intel Xeon).", "optB88-vdW single point on a slab in our DFT code, with a search for lower electronic states, 2 runs (80 to 83 atoms): 65 to 68 s each on 16 vCPUs (AMD EPYC).", "RPBE single point on a slab in our DFT code, with a search for lower electronic states, 2 runs (80 to 83 atoms): 60 to 82 s each on 16 vCPUs (AMD EPYC, Intel Xeon).", "searches for saddles and their ends with a learned potential, and not DFT (83 atoms): 15 s on one shared H100.", "rev-vdW-DF2 force constants of an adsorbate by finite differences in our DFT code (83 atoms): 784 s on 16 vCPUs (AMD EPYC)."]}